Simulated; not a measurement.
{"title": "On HfF₄(100), one Hf atom takes 2 OH in exchange for the surface's halide", "sort": "ligand exchange", "process": "A model of a step in thermal atomic layer etching. Materials and reagents are varied systematically, so this pair needn't be a known or workable etch.", "surface": "HfF₄(100). The reacting atom is one of the top Hf atoms, chosen for its low coordination. It starts with 6 F as neighbours, of which 1 F is terminal.", "notation": "Each energy is that of its equation's right side less the left, so it's negative where energy is released. What isn't in square brackets is a gas.", "series": [{"series": "On fluorides and fluorinated surfaces, a metal atom takes 2 OH in exchange for the surface's halide", "what_changes": "the surface", "here": "HfF₄(100)"}, {"series": "On HfF₄(100), one Hf atom takes 2 of an anionic ligand in exchange for the surface's halide", "what_changes": "the ligand", "here": "OH"}, {"series": "On HfF₄(100), one Hf atom takes one OH after another", "what_changes": "their number", "here": 2}], "method": {"slab": "The slab was cut from the crystal, at r²SCAN+rVV10's lattice, as a stoichiometric and nonpolar one whose ending the learned potential PET-MAD chose. Both its sides were relaxed in r²SCAN+rVV10 before its lowest atoms were held. For this record DFT relaxed all but the 54 held atoms of the slab's 160 (Hf₃₂F₁₂₈), in a periodic cell of 12.51 by 12.51 Å at 104° (1.52 nm²) that is 32.5 Å high.", "dft": "Plane-wave PAW DFT in our DFT code, with a cutoff of 570 eV (around which the plane waves fade out), the Γ point alone, Gaussian smearing of 0.02 eV and a dipole correction. Each gas is one molecule in a box, at the same cutoff. Structures were converged on r²SCAN+rVV10's own forces, to 0.03 eV/Å unless a doubt says otherwise, by our optimiser, in which a learned potential only chooses the next point. Each energy is then a single point with a search for lower electronic states, magnetic ones included. The values in HSE06-D3(BJ), rev-vdW-DF2, RPBE and ωB97M-V are such single points on r²SCAN+rVV10's structures, and not those methods' own minima or saddles. RPBE has no dispersion term, so can put a state that dispersion binds, as it does a large adsorbed molecule, far too high.", "search": "Each changed surface was searched with the potential PET-MAD-S 1.6, learned from r²SCAN without spin, with D3(BJ) added, in 144 to 480 relaxations from random starts, short hot dynamics, ligands placed anew and hops of anions. Only forms in which every ligand is whole and bonded to the reacting atom, and no other metal atom has moved by over 1.6 Å, were counted. Those counts include a deeper search, from new starts and with more moves of anions, for the surface with 2 OH on its Hf atom and 2 F fewer and the surface without its Hf atom and 4 F. The vacancy was also searched without the limit on moves, which gained 0.1 eV at most. Molecules' shapes and spins were searched with the learned potential OrbMol-v2. DFT relaxed the lowest one or few of each, and its own lowest is given. A lower form may exist.", "crystal": "The bulk crystal is HfF₄ in the space group C2/c, relaxed in r²SCAN+rVV10, with a 3×3×4 mesh of k-points."}, "known_errors": ["This sort missed our check against the temperatures at which chlorosilanes and TiCl₄ begin to etch fluoride powders, which tests only an order. Over 17 cases, the energy of an atom's whole removal from one flat face in r²SCAN+rVV10 put 28 of 38 like pairs (74%) in the measured order, where the mark was 75% and chance gives 50%. Those cases rest on seven slabs, and no other ligand or sort of surface was tested.", "A search with twice the effort and another seed led DFT to a form of one of the changed surfaces over 0.1 eV lower in 11 of 46 repeated cases (by up to 1.33 eV). Those repeats were made without any deeper search. On halides, slabs with 1.5 to 2.1 times the atoms changed 12 cases' energies by 0.076 eV on average (2.1% of their mean size), and by at most 0.22. VASP, on the same structures and where it found the same total moments, changed 26 cases' energies by 0.035 eV on average (1.3% of their mean size), and by at most 0.18. A finer k-mesh changed 24 cases' energies by 0.007 eV on average (0.2% of their mean size), and by at most 0.08.", "With two or more ligands on the atom, one search alone can miss a far lower form. ", "Molecules and crystals passed our check of the changes between like cases, against measured or tabulated enthalpies, which include the vibrations that these energies lack. r²SCAN+rVV10's mean errors, with their shares of the enthalpies' mean size, were 0.17 eV (5%) for 19 sublimations of halides, 0.10 eV (9%) for 13 gaseous dimers and adducts, 0.31 eV (33%) for 9 gas reactions that each exchange two to four F for Cl (half of it from InF₃ alone) and 0.33 eV (35%) for 4 reactions that form gaseous acetylacetonates. In the first two groups its values mostly lie above the enthalpies. On r²SCAN+rVV10's structures the four shares were 4, 8, 50 and 52% in HSE06-D3(BJ); 11, 10, 39 and 46% in rev-vdW-DF2; 43, 42, 41 and 53% in RPBE; 4, 5, 35 and 24% in ωB97M-V.", "Energies are electronic ones, extrapolated to no smearing, with no zero-point, thermal or entropy terms and no spin–orbit coupling. They hold for this slab and coverage, and the slab's size wasn't varied for this case.", "These are differences between minima. No barrier was calculated, nor any decomposition of the ligands, and each gas is the one written molecule, though some would condense or form larger ones."], "values": [{"quantity": "energy to take up the last ligand from its acid", "definition": "[the surface with 1 OH on its Hf atom and 1 F fewer] + H₂O → [the surface with 2 OH on its Hf atom and 2 F fewer] + HF", "eV": {"r²SCAN+rVV10": 0.29, "HSE06-D3(BJ)": 0.25, "rev-vdW-DF2": 0.27, "RPBE": 0.37, "ωB97M-V": 0.24}, "agreement": "The 4 methods with dispersion agree on the sign, and span 0.05 eV, or 17% of r²SCAN+rVV10's value. RPBE, without dispersion, has the same sign as r²SCAN+rVV10."}, {"quantity": "energy for the atom to leave with its ligands", "definition": "[the surface with 2 OH on its Hf atom and 2 F fewer] → [the surface without its Hf atom and 4 F] + HfF₂(OH)₂", "eV": {"r²SCAN+rVV10": 4.19, "HSE06-D3(BJ)": 3.78, "rev-vdW-DF2": 3.24, "RPBE": 1.28, "ωB97M-V": 4.21}, "agreement": "The 4 methods with dispersion agree on the sign, and span 0.97 eV, or 23% of r²SCAN+rVV10's value. RPBE, without dispersion, has the same sign as r²SCAN+rVV10."}, {"quantity": "energy for the atom to leave as its plain halide", "definition": "[the starting surface] → [the surface without its Hf atom and 4 F] + HfF₄", "eV": {"r²SCAN+rVV10": 3.65, "HSE06-D3(BJ)": 3.23, "rev-vdW-DF2": 2.69, "RPBE": 0.81, "ωB97M-V": 3.69}, "agreement": "The 4 methods with dispersion agree on the sign, and span 1.00 eV, or 27% of r²SCAN+rVV10's value. RPBE, without dispersion, has the same sign as r²SCAN+rVV10."}, {"quantity": "energy of the whole removal from this site", "definition": "[the starting surface] + 2 H₂O → [the surface without its Hf atom and 4 F] + HfF₂(OH)₂ + 2 HF", "eV": {"r²SCAN+rVV10": 4.68, "HSE06-D3(BJ)": 4.18, "rev-vdW-DF2": 3.69, "RPBE": 1.92, "ωB97M-V": 4.63}, "agreement": "The 4 methods with dispersion agree on the sign, and span 0.99 eV, or 21% of r²SCAN+rVV10's value. RPBE, without dispersion, has the same sign as r²SCAN+rVV10."}, {"quantity": "energy of the whole removal from the bulk crystal", "definition": "[one Hf atom's share of the bulk crystal] + 2 H₂O → HfF₂(OH)₂ + 2 HF", "eV": {"r²SCAN+rVV10": 3.76, "HSE06-D3(BJ)": 3.34, "rev-vdW-DF2": 2.98, "RPBE": 1.6, "ωB97M-V": 3.72}, "agreement": "The 4 methods with dispersion agree on the sign, and span 0.78 eV, or 21% of r²SCAN+rVV10's value. RPBE, without dispersion, has the same sign as r²SCAN+rVV10."}], "states": {"about": "All of these are r²SCAN+rVV10's, unless a key names another method. An atom's number is its place in the cell, and a bonded neighbour is any atom within about 1.3 times the sum of the covalent radii. A slab's gap and edges are those of the whole thin slab at its k-points, surface states and underside included, so they aren't the material's own. Where a molecule has no bound empty level, its LUMO is a state of its box. The dipole is the whole cell's, and is positive where its positive end is on top. Numbers differ from state to state. Positions are those of the reacting atom, its ligands and their bonded neighbours, or of the atoms around a vacancy, with the vacuum along +z.", "each": [{"state": "the starting surface", "formula": "Hf₃₂F₁₂₈", "bonded_neighbours_Å": {"Hf30": "F148 1.87, F128 2.01, F134 2.02, F117 2.02, F139 2.04, F109 2.11"}, "bonds_that_tie_it_to_the_surface_Å": {"Hf30": [2.01, 2.02, 2.02, 2.04, 2.11]}, "bader_charges_e": {"Hf30": 2.91}, "gap_eV": {"r²SCAN+rVV10": 6.05, "HSE06-D3(BJ)": 7.61}, "band_edges_from_the_vacuum_eV": {"r²SCAN+rVV10": {"highest_filled": -10.83, "lowest_empty": -4.78}, "HSE06-D3(BJ)": {"highest_filled": -11.99, "lowest_empty": -4.38}}, "dipole_e_Å": 0.0, "positions_Å": "Hf30 4.20 6.51 17.83; F109 5.38 6.00 16.17; F117 4.10 4.52 18.15; F128 5.95 7.34 18.35; F134 3.69 8.34 17.14; F139 2.76 6.08 16.46; F148 3.32 6.80 19.46"}, {"state": "the surface with 1 OH on its Hf atom and 1 F fewer", "formula": "Hf₃₂HOF₁₂₇", "other_starts_relaxed_by_dft_lie_higher_by_eV": [0.07, 0.12, 0.21], "bonded_neighbours_Å": {"Hf30": "F147 1.88, F134 2.02, F128 2.03, F139 2.06, F109 2.09, O160 2.06"}, "bonds_that_tie_it_to_the_surface_Å": {"Hf30": [2.02, 2.03, 2.06, 2.09]}, "ligands'_bonds_to_metal_atoms_Å": ["OH: O160–Hf21 2.24, O160–Hf30 2.06"], "rise_from_its_starting_place_Å": 0.0, "bader_charges_e": {"Hf30": 2.89, "O160": -1.27, "sum over the ligands": -0.65}, "gap_eV": {"r²SCAN+rVV10": 5.72, "HSE06-D3(BJ)": 7.18}, "dipole_e_Å": 0.15}, {"state": "the surface with 2 OH on its Hf atom and 2 F fewer", "formula": "Hf₃₂H₂O₂F₁₂₆", "other_starts_relaxed_by_dft_lie_higher_by_eV": [0.03, 0.11, 0.19], "bonded_neighbours_Å": {"Hf30": "O161 1.87, O159 2.08, F134 2.04, F128 2.04, F139 2.07, F109 2.12"}, "bonds_that_tie_it_to_the_surface_Å": {"Hf30": [2.04, 2.04, 2.07, 2.12]}, "ligands'_bonds_to_metal_atoms_Å": ["OH: O159–Hf21 2.24, O159–Hf30 2.08", "OH: O161–Hf30 1.87"], "rise_from_its_starting_place_Å": 0.02, "bader_charges_e": {"Hf30": 2.85, "O159": -1.27, "O161": -1.23, "sum over the ligands": -1.24}, "gap_eV": {"r²SCAN+rVV10": 5.42, "HSE06-D3(BJ)": 6.79}, "band_edges_from_the_vacuum_eV": {"r²SCAN+rVV10": {"highest_filled": -9.6, "lowest_empty": -4.18}, "HSE06-D3(BJ)": {"highest_filled": -10.56, "lowest_empty": -3.77}}, "dipole_e_Å": 0.5, "positions_Å": "Hf21 7.59 8.74 17.88; Hf30 4.20 6.52 17.86; F109 5.39 6.03 16.18; F128 4.09 4.50 18.14; F134 3.73 8.34 17.05; F139 2.76 6.06 16.43; O159 6.01 7.29 18.51; H160 5.96 7.48 19.46; O161 3.23 6.88 19.42; H162 2.68 7.19 20.14"}, {"state": "H₂O", "formula": "H₂O", "bonded_neighbours_Å": {"H1": "O2 0.96"}, "bader_charges_e": {"H1": 0.57, "O2": -1.14}}, {"state": "HF", "formula": "HF", "bonded_neighbours_Å": {"H1": "F2 0.92"}, "bader_charges_e": {"H1": 0.72, "F2": -0.72}}, {"state": "the surface without its Hf atom and 4 F", "formula": "Hf₃₁F₁₂₄", "other_starts_relaxed_by_dft_lie_higher_by_eV": [0.05, 0.13, 0.31], "bonded_neighbours_Å": {"F136": "Hf30 1.91", "F115": "Hf24 1.88", "Hf21": "F126 1.88, F138 1.89, F108 2.01, F109 2.11, F125 2.13, F112 2.14", "Hf24": "F115 1.88, F140 1.89, F141 2.03, F116 2.07, F121 2.11, F130 2.13", "Hf29": "F143 1.86, F129 2.03, F123 2.05, F128 2.06, F127 2.06, F137 2.08", "Hf22": "F52 2.02, F50 2.03, F112 2.04, F53 2.04, F45 2.08, F118 2.08, F111 2.09", "F126": "Hf21 1.88", "Hf25": "F139 1.88, F131 1.91, F122 2.13, F141 2.14, F117 2.15, F114 2.16, F108 2.20"}, "gap_eV": {"r²SCAN+rVV10": 5.8, "HSE06-D3(BJ)": 7.39}, "dipole_e_Å": -0.1, "positions_Å": "Hf21 -1.84 -3.47 17.81; Hf22 -2.16 -6.42 15.01; Hf24 2.93 2.53 17.92; Hf25 -0.41 0.39 17.89; Hf29 2.57 10.26 16.90; F115 2.97 4.06 19.01; F126 -1.27 -4.56 19.22; F136 2.88 6.15 16.21"}, {"state": "HfF₂(OH)₂", "formula": "HfH₂O₂F₂", "bonded_neighbours_Å": {"Hf1": "O4 1.90, O6 1.90, F2 1.90, F3 1.90"}, "bader_charges_e": {"Hf1": 2.74, "F2": -0.71, "F3": -0.71, "O4": -1.28, "O6": -1.28}, "homo_lumo_gap_eV": {"r²SCAN+rVV10": 7.59, "HSE06-D3(BJ)": 8.3}, "positions_Å": "Hf1 8.79 7.45 7.99; F2 9.72 7.88 9.59; F3 9.82 6.17 7.01; O4 8.61 9.02 6.94; H5 8.33 9.77 6.43; O6 7.12 6.67 8.44; H7 6.19 6.50 8.53"}, {"state": "HfF₄", "formula": "HfF₄", "bonded_neighbours_Å": {"Hf1": "F5 1.89, F2 1.89, F4 1.89, F3 1.89"}, "bader_charges_e": {"Hf1": 2.78, "F5": -0.69}}]}, "run_times": ["r²SCAN+rVV10 relaxation in our DFT code, with the learned potential PET-MAD choosing the steps, 17 runs (155 to 162 atoms): 59 to 325 s each on 16 vCPUs (AMD EPYC, Intel Xeon).", "r²SCAN+rVV10 single point in our DFT code, with a search for lower electronic states, 17 runs (155 to 162 atoms): 144 to 690 s each on 16 vCPUs (AMD EPYC, AMD EPYC 9755, Intel Xeon, Intel Xeon Platinum 8488C).", "search for low forms with the learned potential PET-MAD and D3(BJ), 5 runs (155 to 162 atoms): 2,295 to 5,680 s each on 16 vCPUs (AMD EPYC, Intel Xeon).", "search for low forms with the learned potential PET-MAD and D3(BJ), 3 runs (155 to 160 atoms): 2,916 to 3,122 s each on 32 vCPUs (AMD EPYC).", "rev-vdW-DF2 single point in our DFT code, with a search for lower electronic states, 5 runs (155 to 162 atoms): 68 to 177 s each on 16 vCPUs (AMD EPYC, AMD EPYC 9755).", "RPBE single point in our DFT code, with a search for lower electronic states, 5 runs (155 to 162 atoms): 55 to 187 s each on 16 vCPUs (AMD EPYC, AMD EPYC 9755, Intel Xeon).", "HSE06-D3(BJ) single point in our DFT code, with a search for lower electronic states, 2 runs (155 to 160 atoms): 26 to 29 s each on one H200.", "ωB97M-V single point in our DFT code, with a search for lower electronic states, 2 runs (155 to 160 atoms): 72 to 75 s each on one H200.", "HSE06-D3(BJ) single point in our DFT code, with a search for lower electronic states, 3 runs (155 to 162 atoms): 26 to 31 s each on one H100.", "ωB97M-V single point in our DFT code, with a search for lower electronic states, 3 runs (155 to 162 atoms): 77 to 91 s each on one H100.", "search for a molecule's low forms with the learned potential OrbMol-v2, 4 runs (2 to 7 atoms): 8 to 25 s each on 8 vCPUs (AMD EPYC, Intel Xeon).", "r²SCAN+rVV10 relaxation of a molecule in our DFT code, with the learned potential OrbMol-v2 choosing the steps, 4 runs (2 to 7 atoms): 12 to 53 s each on 16 vCPUs (AMD EPYC).", "r²SCAN+rVV10 single point of a molecule in our DFT code, with a search for lower electronic states, 4 runs (2 to 7 atoms): 32 to 267 s each on 8 vCPUs (AMD EPYC, Intel Xeon).", "rev-vdW-DF2 single point of a molecule in our DFT code, with a search for lower electronic states, 4 runs (2 to 7 atoms): 18 to 49 s each on 8 vCPUs (AMD EPYC).", "RPBE single point of a molecule in our DFT code, with a search for lower electronic states, 4 runs (2 to 7 atoms): 9 to 34 s each on 8 vCPUs (AMD EPYC).", "HSE06-D3(BJ) single point of a molecule in our DFT code, with a search for lower electronic states, 2 runs (2 to 3 atoms): 19 to 20 s each on 8 vCPUs (AMD EPYC).", "ωB97M-V single point of a molecule in our DFT code, with a search for lower electronic states, 2 runs (2 to 3 atoms): 66 s each on 8 vCPUs (AMD EPYC).", "HSE06-D3(BJ) single point of a molecule in our DFT code, with a search for lower electronic states (7 atoms): 118 s on 16 vCPUs (Intel Xeon).", "ωB97M-V single point of a molecule in our DFT code, with a search for lower electronic states (7 atoms): 244 s on 16 vCPUs (Intel Xeon).", "HSE06-D3(BJ) single point of a molecule in our DFT code, with a search for lower electronic states (5 atoms): 11 s on one H200.", "ωB97M-V single point of a molecule in our DFT code, with a search for lower electronic states (5 atoms): 17 s on one H100.", "r²SCAN+rVV10 single point of the bulk crystal in our DFT code, with a search for lower electronic states (30 atoms): 32 s on 16 vCPUs (AMD EPYC).", "rev-vdW-DF2 single point of the bulk crystal in our DFT code, with a search for lower electronic states (30 atoms): 13 s on 16 vCPUs (AMD EPYC).", "RPBE single point of the bulk crystal in our DFT code, with a search for lower electronic states (30 atoms): 12 s on 16 vCPUs (AMD EPYC).", "HSE06-D3(BJ) single point of the bulk crystal in our DFT code, with a search for lower electronic states (30 atoms): 26 s on one H200.", "ωB97M-V single point of the bulk crystal in our DFT code, with a search for lower electronic states (30 atoms): 43 s on one H200."]}